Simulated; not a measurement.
{"title": "Dissociative adsorption, on bare cubic TaN(100), distorted: AlMe₃ monomer dissociates at its bond to Me", "sort": "dissociative adsorption", "process": "Steps of this sort occur in chemical vapour and atomic layer deposition. These molecules and this surface are one of many combinations that were calculated for comparison, and need not be a working process.", "equation": "AlMe₃ → AlMe₂* + Me*", "notation": "A star marks what is bound to the surface. Me is methyl. AlMe₃ arrives as a monomer. Such compounds can form dimers or chains, and the energies leave out what it takes to part those.", "surface": "bare cubic TaN(100), distorted", "molecules": ["AlMe₃, trimethylaluminium (TMA)"], "series": [{"series": "on several surfaces: AlMe₃ monomer dissociates at its bond to Me", "what_changes": "the surface", "here": "bare cubic TaN(100), distorted"}, {"series": "on bare cubic TaN(100), distorted: MMe₃ dissociates at its bond to Me", "what_changes": "the central atom M", "here": "Al (monomer)"}, {"series": "on bare cubic TaN(100), distorted: AlL₃ dissociates at its bond to L", "what_changes": "the ligand L", "here": "Me (monomer)"}, {"series": "on bare cubic TaN(100), distorted: a precursor of Al dissociates at its bond to Me", "what_changes": "the rest of the precursor", "here": "AlMe₃ monomer"}, {"series": "on bare cubic TaN(100), distorted: AlMe₃ monomer loses one Me after another, the first as it arrives from the gas", "what_changes": "the number of ligands already lost", "here": 0}], "method": {"slab": "The slab was cut from the bulk crystal, with 3 atomic layers. The lowest is held at the bulk's places. The best arrangements from annealing with the learned potential PET-MAD-S were at most 0.01 eV lower in DFT. The cell has r²SCAN+rVV10's own lattice constants. Real cubic TaN has vacancies. This perfect, thin slab distorts, which lifts one top N in four and lowers the energy by about 0.17 eV for each top Ta. That pattern is this cell's, not a measured one, and an adsorbate can change it. For this record DFT relaxed all but the 32 held atoms of the slab's 96 (Ta₄₈N₄₈), in a periodic cell of 12.41 by 12.41 Å at 90° (1.54 nm²) that is 22.5 Å high.", "dft": "Plane-wave PAW DFT in our DFT code, with a cutoff of 510 eV (around which the plane waves fade out), a 3×3 mesh of k-points centred on Γ, Gaussian smearing of 0.2 eV and a dipole correction. Each gas is one molecule in a box, at the same cutoff. Structures were converged on r²SCAN+rVV10's own forces, to 0.03 eV/Å unless a doubt says otherwise, by our optimiser, in which a learned potential only chooses the next point. Each energy is then a single point with a search for lower electronic states, magnetic ones included. The values in rev-vdW-DF2 and RPBE are such single points on r²SCAN+rVV10's structures, and not those methods' own minima or saddles. RPBE has no dispersion term, so can put a state that dispersion binds, as it does a large adsorbed molecule, far too high.", "search": "Paths were searched with the potential PET-MAD (PET-MAD-S 1.6, learned from r²SCAN without spin), with D3(BJ) added. From 16 choices of reacting atoms it relaxed 326 poses with the bonds half made, tried to climb from 48 of them to saddles, and drove the bonds from 30 other starts, and found 38 paths, repeats included. The choices were of these sorts: with the molecule's Al brought to an N atom bonded to five Ta, and its C to a Ta atom bonded to five N; over one Ta atom; with the molecule's Al brought to a Ta atom bonded to five N, and its C to a Ta atom bonded to five N. A second learned potential made 174 further searches for saddles and relaxed 200 poses of the adsorbed gas. The path that is given began as the second potential's proposal. 7 of the lowest paths were then tried in DFT. The record gives one that runs downhill from the gas if there is one, and otherwise the lowest, preferring those without side reactions. Each saddle has a negative curvature in DFT, and was followed down on both sides. A lower path, or another reaction altogether, may exist. Any barrier between the gas and the path's start wasn't searched for in DFT.", "zero_point_terms": "They are harmonic, from the vibrations of 17 atoms at and around the reacting bonds, with all the others held. Each is for r²SCAN+rVV10's own states, and needn't suit a method whose value is between others. None is given for a value whose free molecule isn't wholly among those atoms.", "warnings": "The optimiser's points go through the program's interface for dynamics, which can warn of a trajectory's energy whenever the search jumps to an unrelated structure. A real change of electronic state at a given structure shows against its single point, and is then listed as a doubt."}, "known_errors": ["This sort of step missed our check against measurements. Against 10 barriers from the gas to the dissociation of H₂, CH₄ and NH₃ on elemental metals, derived from experiments, r²SCAN+rVV10 was off by 0.34 eV on average (55% of their mean size), and too low in 9. Of 24 differences over 0.3 eV between those cases, r²SCAN+rVV10 had the right sign in 24, and was off by 0.26 eV (35%) on average. Most of the references are for a rigid face, where ours relaxes. That of H₂ on Ru is on the way in from the gas, where ours is a later saddle. No precursor was checked.", "In 97 random steps of this kind, searched with one potential, a second search with twice the tries found a path more than 0.1 eV lower, or one with no barrier, in 16, where barriers averaged 0.9 eV. Three slower ones hadn't ended, and neither search can find a mechanism that wasn't among its routes.", "On our structures, mostly of non-metals, VASP's single points repeated 133 of r²SCAN+rVV10's barriers to 0.008 eV on average (1% of their mean size), and 159 reaction energies to 0.012 eV (1%). A finer k-mesh moved such values by under 0.01 eV on average (under 1%), and by 0.17 eV at most.", "This face's energies depend on the slab's thickness. Molecules and reactions weren't tested so. ", "Energies are electronic ones, extrapolated to no smearing, with no zero-point, thermal or entropy terms and no spin–orbit coupling. They hold for this slab and coverage, and the slab's size wasn't varied for this case."], "doubts": ["Some of these results are doubtful; see the notes after them."], "reacting_bonds": {"site_and_mechanism": "with the molecule's Al brought to a Ta atom bonded to five N, and its C to a Ta atom bonded to five N", "bonds_to_break": ["Al97–C98"], "pairs_that_the_search_drew_together": ["Al97–Ta74", "C98–Ta78"]}, "outcome": "One saddle was found on the path.", "values": [{"quantity": "barrier", "definition": "The energy of the saddle less that of the path's start.", "eV": {"r²SCAN+rVV10": 0.58, "rev-vdW-DF2": 0.54, "RPBE": 0.54}, "agreement": "The slab's 2 methods with dispersion span 0.04 eV, or 7% of r²SCAN+rVV10's value.", "zero_point_term_to_add_eV": {"r²SCAN+rVV10": -0.02}}, {"quantity": "saddle's energy from the gas", "definition": "The energy of the saddle less that of the reactants apart. It's negative where the saddle lies below the gas's level.", "eV": {"r²SCAN+rVV10": -1.92, "rev-vdW-DF2": -1.48, "RPBE": 0.02}, "agreement": "The slab's 2 methods with dispersion agree on the sign, and span 0.44 eV, or 23% of r²SCAN+rVV10's value."}, {"quantity": "reverse barrier", "definition": "The energy of the saddle less that of the path's end.", "eV": {"r²SCAN+rVV10": 0.03, "rev-vdW-DF2": 0.03, "RPBE": 0.01}, "agreement": "The slab's 2 methods with dispersion span 0.00 eV.", "zero_point_term_to_add_eV": {"r²SCAN+rVV10": -0.01}}, {"quantity": "adsorption energy", "definition": "The energy of the path's start less that of the reactants apart. It's negative where the gas binds, before it reacts. Only places near the reacting sites were searched.", "eV": {"r²SCAN+rVV10": -2.5, "rev-vdW-DF2": -2.02, "RPBE": -0.51}, "agreement": "The slab's 2 methods with dispersion agree on the sign, and span 0.48 eV, or 19% of r²SCAN+rVV10's value. RPBE, without dispersion, has the same sign as r²SCAN+rVV10."}, {"quantity": "reaction energy", "definition": "The energy of the path's end less that of the reactants apart. It's negative where the step releases energy. The product is the minimum in which this path ends, and may not be the lowest.", "eV": {"r²SCAN+rVV10": -1.95, "rev-vdW-DF2": -1.51, "RPBE": 0.01}, "agreement": "The slab's 2 methods with dispersion agree on the sign, and span 0.44 eV, or 23% of r²SCAN+rVV10's value."}, {"quantity": "reaction energy to the lowest product found", "definition": "The same equation's energy, to the lowest product of a separate search over sites and conformers, which a learned potential proposed and DFT relaxed. No path to that product was calculated. This case's series take this value. Its route or site, before it relaxed: with the molecule's Al brought to a Ta atom bonded to five N, and its C to a Ta atom bonded to five N. In it Ta74 is bonded to N89, N90, N58, N85 and N86; Ta78 is bonded to N90, C102, N89, N94, N93 and N62; Al97 is bonded to C106, N86 and C98; C102 is bonded to H103, H104, H105 and Ta78.", "eV": {"r²SCAN+rVV10": -2.33, "rev-vdW-DF2": -1.81, "RPBE": -0.53}, "agreement": "The slab's 2 methods with dispersion agree on the sign, and span 0.52 eV, or 22% of r²SCAN+rVV10's value. RPBE, without dispersion, has the same sign as r²SCAN+rVV10."}], "notes": ["No rate is given, since the barrier or the vibrations that were calculated don't support one.", "In rev-vdW-DF2 the atoms' moments differ much from r²SCAN+rVV10's in the surface before the step, the path's start, the saddle and the path's end.", "RPBE's values are less sure, since the program warned of the saddle (unconfirmed state).", "In RPBE the atoms' moments differ much from r²SCAN+rVV10's in the surface before the step, the path's start, the saddle and the path's end."], "states": {"about": "All of these are r²SCAN+rVV10's, unless a key names another method. An atom's number is its place in the cell, and a bonded neighbour is any atom within about 1.3 times the sum of the covalent radii, which at a saddle can be a mere contact. Energies count from the surface before the step, with any arriving gas far away. An imaginary wavenumber is from DFT's curvature along a direction that the optimiser's model gave, so its size is a lower limit. Stiff vibrations are the harmonic ones above 1300 cm⁻¹, of the atoms around the reacting bonds alone. Atoms' moments are Hirshfeld's. Where a molecule has no bound empty level, its LUMO is a state of its box. A d band's centre is taken from 10 eV below the Fermi level to 5 eV above. The dipole is the whole cell's, and is positive where its positive end is on top.", "in_order": [{"state": "the surface before the step", "is": "a minimum", "bonded_neighbours_Å": {"Ta74": "N58 2.12, N90 2.15, N89 2.19, N86 2.20, N85 2.38", "Ta78": "N62 2.13, N90 2.15, N89 2.21, N94 2.26, N93 2.32"}, "bader_charges_e": {"Ta74": 1.82, "Ta78": 1.81}, "moments_muB": {"cell": 0.12, "Ta74": -0.01, "Ta78": 0.02}, "work_function_eV": 3.34, "d_band_centres_from_the_fermi_level_eV": {"Ta74": -0.02, "Ta78": -0.02}, "dipole_e_Å": 0.33}, {"state": "the arriving gas", "is": "a molecule of AlC₃H₉", "lengths_Å": {"Al97–C98": 1.95}, "stiff_vibrations_per_cm": [1443, 1445, 3004, 3068, 3098], "bonded_neighbours_Å": {"Al97": "C98 1.95, C102 1.95, C106 1.95", "C98": "H101 1.09, H100 1.09, H99 1.10, Al97 1.95"}, "bader_charges_e": {"Al97": 2.35, "C98": -0.75}, "homo_lumo_gap_eV": {"r²SCAN+rVV10": 5.74}}, {"state": "the path's start", "is": "a minimum", "energy_eV": -2.5, "lengths_Å": {"Al97–C98": 2.04, "Al97–Ta74": 3.33, "C98–Ta78": 2.53}, "stiff_vibrations_per_cm": [1421, 1445, 2967, 3011, 3078], "bonded_neighbours_Å": {"Ta74": "N85 2.13, N58 2.14, N86 2.21, N89 2.28, N90 2.39", "Ta78": "N93 2.17, N94 2.19, N62 2.20, N89 2.24, N90 2.36, C98 2.53", "Al97": "N90 1.91, C102 1.97, C106 2.03, C98 2.04", "C98": "H101 1.09, H99 1.10, H100 1.10, Al97 2.04, Ta78 2.53"}, "bader_charges_e": {"Ta74": 1.73, "Ta78": 1.9, "Al97": 2.42, "C98": -0.78, "sum over the atoms from the gas": 0.12}, "moments_muB": {"cell": 0.95, "Ta74": 0.01, "Ta78": 0.01, "Al97": 0.0, "C98": 0.0}, "work_function_eV": 3.21, "dipole_e_Å": 0.46, "other_bonds_since_the_reactants": "Ta79–C106 and N90–Al97 formed, and Ta33–N96, Ta42–N85 and Ta44–N87 parted"}, {"state": "the saddle", "is": "a saddle", "energy_eV": -1.92, "lengths_Å": {"Al97–C98": 2.92, "Al97–Ta74": 3.23, "C98–Ta78": 2.25}, "imaginary_wavenumber_per_cm": 64, "stiff_vibrations_per_cm": [1425, 1438, 2974, 3036, 3055], "bonded_neighbours_Å": {"Ta74": "N85 2.14, N58 2.14, N86 2.22, N89 2.26, N90 2.38", "Ta78": "N94 2.15, N93 2.15, N89 2.26, N90 2.32, N62 2.33, C98 2.25", "Al97": "N90 1.89, C102 1.97, C106 2.00", "C98": "H99 1.09, H100 1.10, H101 1.10, Ta78 2.25"}, "bader_charges_e": {"Ta74": 1.75, "Ta78": 2.02, "Al97": 2.26, "C98": -0.43, "sum over the atoms from the gas": 0.15}, "moments_muB": {"cell": -0.49, "Ta74": -0.01, "Ta78": 0.02, "Al97": -0.15, "C98": 0.0}, "work_function_eV": 3.33, "dipole_e_Å": 0.34, "other_bonds_since_the_reactants": "Ta79–C106, Ta79–H108 and N90–Al97 formed, and Ta33–N96 and Ta42–N85 parted"}, {"state": "the path's end", "is": "a minimum", "energy_eV": -1.95, "lengths_Å": {"Al97–C98": 3.26, "Al97–Ta74": 3.22, "C98–Ta78": 2.23}, "stiff_vibrations_per_cm": [1425, 1438, 2969, 3023, 3102], "bonded_neighbours_Å": {"Ta74": "N85 2.15, N58 2.15, N86 2.23, N89 2.26, N90 2.35", "Ta78": "N94 2.15, N93 2.15, N89 2.25, N90 2.33, N62 2.36, C98 2.23", "Al97": "N90 1.95, C102 1.98, C106 2.02", "C98": "H99 1.09, H100 1.10, H101 1.10, Ta78 2.23"}, "bader_charges_e": {"Ta74": 1.78, "Ta78": 2.05, "Al97": 2.19, "C98": -0.41, "sum over the atoms from the gas": 0.11}, "moments_muB": {"cell": 0.05, "Ta74": -0.01, "Ta78": 0.01, "Al97": -0.02, "C98": 0.0}, "work_function_eV": 3.41, "dipole_e_Å": 0.27, "other_bonds_since_the_reactants": "Ta79–C106, Ta79–H108 and N90–Al97 formed, and Ta33–N96 and Ta42–N85 parted"}]}, "structures": {"about": "Positions in Å of the reacting groups and the atoms that hold them, with the vacuum along +z. The slab is periodic in its plane, so two bonded atoms may be printed a cell apart. The minima and saddles are r²SCAN+rVV10's.", "the path's start": "N58 10.90 7.59 8.10; N62 13.98 7.96 8.07; Ta74 10.67 7.62 10.22; Ta78 14.06 7.68 10.25; Ta79 14.06 10.93 10.26; N85 9.29 6.18 10.96; N86 9.27 9.31 10.49; N89 12.42 6.16 10.38; N90 12.36 9.31 10.40; N93 15.59 6.17 10.53; N94 15.47 9.31 10.62; Al97 12.68 9.30 12.28; C98 13.75 7.64 12.76; H99 14.24 8.12 13.62; H100 14.58 7.02 12.38; H101 13.01 6.93 13.14; C102 11.03 9.26 13.36; H103 10.38 10.13 13.23; H104 11.32 9.25 14.42; H105 10.40 8.38 13.20; C106 13.73 10.97 12.77; H107 14.23 10.51 13.63; H108 14.54 11.60 12.38; H109 12.98 11.67 13.15", "the saddle": "N58 10.91 7.57 8.10; N62 13.97 7.94 8.06; Ta74 10.68 7.61 10.23; Ta78 14.09 7.69 10.37; Ta79 14.03 10.96 10.25; N85 9.29 6.17 10.96; N86 9.27 9.30 10.49; N89 12.41 6.16 10.37; N90 12.38 9.26 10.38; N93 15.60 6.16 10.51; N94 15.46 9.33 10.59; Al97 12.22 9.63 12.23; C98 14.14 7.46 12.61; H99 13.52 8.01 13.32; H100 15.17 7.64 12.93; H101 13.92 6.40 12.84; C102 11.06 8.47 13.33; H103 10.03 8.84 13.39; H104 11.46 8.41 14.35; H105 11.01 7.43 12.99; C106 13.69 10.82 12.88; H107 14.34 10.21 13.52; H108 14.41 11.49 12.37; H109 13.14 11.54 13.52", "the path's end": "N58 10.92 7.57 8.11; N62 13.96 7.94 8.06; Ta74 10.70 7.62 10.24; Ta78 14.10 7.67 10.40; Ta79 14.02 10.94 10.26; N85 9.29 6.17 10.96; N86 9.27 9.31 10.49; N89 12.42 6.16 10.37; N90 12.39 9.26 10.38; N93 15.61 6.15 10.49; N94 15.46 9.32 10.60; Al97 12.06 9.77 12.23; C98 14.23 7.36 12.61; H99 13.59 7.94 13.27; H100 15.26 7.54 12.94; H101 14.02 6.31 12.84; C102 11.14 8.35 13.26; H103 10.08 8.58 13.40; H104 11.58 8.24 14.26; H105 11.21 7.33 12.84; C106 13.70 10.77 12.87; H107 14.36 10.08 13.41; H108 14.41 11.47 12.38; H109 13.22 11.44 13.59"}, "notes_on_the_results": {"doubts": ["The program warned of the electronic state or energy of the lowest product (changed order, unconfirmed state).", "The program warned of the lowest product in RPBE (unconfirmed state).", "By the path's start, Ta33–N96 parted too. The equation doesn't show that, and the energies include it.", "The program warned of the electronic state or energy of the path's start (changed order, unconfirmed state).", "The program warned of the electronic state or energy of the saddle (changed order, unconfirmed state).", "The program warned of the electronic state or energy of the path's end (changed order, unconfirmed state)."]}, "run_times": ["search for the step's paths with the learned potential PET-MAD and D3(BJ), 2 runs (109 atoms): 2,147 to 3,580 s each on 16 vCPUs (Intel Xeon).", "first guesses at the step's saddles with the learned potential PET-MAD and D3(BJ), 2 runs (109 atoms): 246 to 415 s each on 16 vCPUs (AMD EPYC, Intel Xeon).", "searches for saddles and their ends with a learned potential, and not DFT, 6 runs (109 atoms): 10 to 160 s each on one shared H100.", "turning groups about their bonds, with no energies, 2 runs: 2 to 4 s each on 4 vCPUs (AMD EPYC, Intel Xeon).", "relaxations with a learned potential, and not DFT, 3 runs (109 atoms): 34 to 57 s each on one shared H100.", "checks of the proposed structures with the learned potential PET-MAD and D3(BJ), 3 runs (109 atoms): 25 to 247 s each on 8 vCPUs (AMD EPYC, Intel Xeon).", "r²SCAN+rVV10 relaxation in our DFT code, with the learned potential PET-MAD choosing the steps (96 atoms): 618 s on 16 vCPUs (AMD EPYC).", "a run of our DFT code that needed more memory (96 atoms): 10,564 s on 16 vCPUs (AMD EPYC).", "r²SCAN+rVV10 single point in our DFT code, with a search for lower electronic states, 15 runs (96 to 109 atoms): 2,464 to 5,478 s each on 32 vCPUs (AMD EPYC, Intel Xeon).", "r²SCAN+rVV10 relaxation of a molecule in our DFT code, with the learned potential PET-MAD choosing the steps (13 atoms): 20 s on 8 vCPUs (AMD EPYC).", "r²SCAN+rVV10 single point of a molecule in our DFT code, with a search for lower electronic states (13 atoms): 33 s on 8 vCPUs (AMD EPYC).", "r²SCAN+rVV10 search for saddles and their ends in our DFT code, with the learned potential PET-MAD choosing the steps, 2 runs (109 atoms): 51,371 to 54,260 s each on 32 vCPUs (AMD EPYC, Intel Xeon).", "r²SCAN+rVV10 relaxation in our DFT code, with the learned potential PET-MAD choosing the steps, 11 runs (109 atoms): 2,870 to 9,685 s each on 32 vCPUs (AMD EPYC, Intel Xeon).", "search for the lowest product with the learned potential PET-MAD and D3(BJ) (109 atoms): 358 s on 16 vCPUs (AMD EPYC).", "rev-vdW-DF2 single point of a molecule in our DFT code, with a search for lower electronic states (13 atoms): 16 s on 8 vCPUs (AMD EPYC).", "RPBE single point of a molecule in our DFT code, with a search for lower electronic states (13 atoms): 9 s on 8 vCPUs (AMD EPYC).", "rev-vdW-DF2 single point in our DFT code, with a search for lower electronic states, 3 runs (96 to 109 atoms): 356 to 704 s each on 32 vCPUs (AMD EPYC, Intel Xeon).", "RPBE single point in our DFT code, with a search for lower electronic states, 3 runs (96 to 109 atoms): 631 to 1,803 s each on 32 vCPUs (AMD EPYC).", "r²SCAN+rVV10 force constants by finite differences in our DFT code, 5 runs (109 atoms): 7,612 to 19,094 s each on 32 vCPUs (AMD EPYC, AMD EPYC 9755, Intel Xeon).", "r²SCAN+rVV10 force constants by finite differences in our DFT code, 2 runs (13 atoms): 132 to 164 s each on 8 vCPUs (AMD EPYC).", "r²SCAN+rVV10 force constants by finite differences in our DFT code (96 atoms): 6,905 s on 16 vCPUs (Intel Xeon).", "rev-vdW-DF2 single points on 3 structures in our DFT code, with a search for lower electronic states (109 atoms): 1,284 s on 32 vCPUs (AMD EPYC).", "RPBE single points on 3 structures in our DFT code, with a search for lower electronic states (109 atoms): 6,786 s on 32 vCPUs (AMD EPYC 9755)."]}